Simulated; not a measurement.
{"material": "amorphous Ta₀.₇La₀.₃O₂.₂ on Si", "family": "amorphous insulators on silicon, germanium and other cubic channels", "design": {"channel": "Si", "host": "Ta", "guest": "La", "share": 0.3, "nitrogen": 0}, "what": "one periodic stack of amorphous Ta₀.₇La₀.₃O₂.₂ and Si(001), with two interfaces", "formula": "La10Ta24O91Si88", "method": "A stack is periodic, with two abrupt interfaces on Si(001), and has no native oxide, interlayer, hydrogen or fixed charge. The insulator has just enough extra anions to take the electrons of the faces' cut bonds. The insulator was melted and quenched between the faces by the learned potential PET-MAD, with every mass set to 25 u, under restraints that keep the channel whole, its back bonds free of anions, the anions apart and the film unpolarised. Then r²SCAN relaxed it for up to about eight steps at one k-point, with the channel's inner planes held, and lined up the two sides by the potentials at their atoms. The insulator's edges are medians over 6 cells of the glass alone, which PET-MAD quenched and r²SCAN relaxed. They are from PBE0 with 1/ε∞ of exact exchange, in one snapshot of PET-MAD's zero-point and 300 K vibrations. The channel's edges are HSE06's at r²SCAN's lattice, with the valence edge raised as spin–orbit coupling raises r²SCAN's. The code is our DFT code, but for the channel's lattice and spin–orbit shift and the glass's ε∞, which are VASP's.", "check_against_measurements": {"summary": "This method failed its check, against internal photoemission from one group on 12 channels and photoemission from seven groups on silicon. Between channels, a change in the insulator's conduction edge over the channel's valence edge was 0.68 eV off (root mean square), where 0.5 was allowed and predicting no change gives 0.70. A change of insulator was 0.69 eV off for electrons, against 0.64, and 0.87 for holes, against 0.92. Without silica, both were about twice as far off as predicting no change. Against internal photoemission, the conduction edges of insulators other than silica lay 0.5 eV too low on silicon, on average, and 0.5 eV too high on germanium. Barriers for holes were 0.7 eV too high on average, and Al₂O₃'s and HfO₂'s on silicon 0.9 to 2.3 eV too high. Nine of the alloy channels weren't compared, SiGe among them. The channel's gap, which the barrier for electrons subtracts, is unchecked, as are the density, the permittivity and the bonds.", "properties": {}}, "caveats": ["The potential feels no long-range field, and it sets where the ions near the interface end up, and so the interface's dipole. Melting eight pairs again in r²SCAN moved their mean barriers by up to 0.7 eV, and the standard errors leave that out.", "A stack has a gap if r²SCAN gives it over 0.3 eV at its one k-point. The others are averaged in, and the mean is unsound if they are the majority.", "By our own rule, a cell is partly crystallised if its cations' strongest Bragg peak is over half a perfect crystal's. Glassy ones have 0.15 to 0.4 of it, and some lie between.", "The hybrid's gaps of these glasses can miss those of real films by about 2 eV either way. Silica's is 9.9 eV against a measured 8.9 (Afanas'ev and Stesmans, 2000)."], "against_photoemission": "This very pair wasn't compared. In the check's Ta₂O₅ on Si, the barrier for holes is 0.53 eV above one group's measured value. This design may miss by another amount.", "this_stack": {"electron_barrier_ev": 1.535, "hole_barrier_ev": 3.071, "r2scan_gap_at_one_k_point_ev": 1.238}, "mean_of_all_stacks": {"electron_barrier_ev": 1.261, "hole_barrier_ev": 3.346, "percent_with_a_gap": 100.0}, "partly_crystallised": false, "strongest_bragg_peak_of_the_cations": 0.218, "mean_atom_of_the_channel_faces": {"bonds_to_insulator_anions": 2.0, "bonds_to_insulator_cations": 0.0, "bonds_along_the_face": 0.0, "share_with_under_four_bonds": 0.0}, "largest_force_left_ev_angstrom": 0.212, "quench_ps": 13.8, "structure_from_learned_potential": {"lattice_angstrom": [[10.88, 0.0, 0.0], [0.0, 10.88, 0.0], [0.0, 0.0, 32.128]], "sites_fractional": [["Si", 0.0219, 0.0151, 0.4257], ["Si", 0.234, 0.2177, 0.4303], ["Si", 0.0227, 0.5203, 0.4304], ["Si", 0.2338, 0.7258, 0.4257], ["Si", 0.5253, 0.0193, 0.422], ["Si", 0.7213, 0.2338, 0.4178], ["Si", 0.5304, 0.5117, 0.4223], ["Si", 0.7324, 0.7236, 0.4239], ["Si", 0.129, 0.3724, 0.3883], ["Si", 0.3752, 0.1234, 0.3826], ["Si", 0.1276, 0.8716, 0.3833], ["Si", 0.3768, 0.6197, 0.384], ["Si", 0.6225, 0.3746, 0.3753], ["Si", 0.8782, 0.124, 0.3836], ["Si", 0.6304, 0.8727, 0.3821], ["Si", 0.8812, 0.6201, 0.3835], ["Si", 0.0028, 0.2533, 0.3415], ["Si", 0.2506, 0.9982, 0.3398], ["Si", 0.9993, 0.7502, 0.34], ["Si", 0.25, 0.4953, 0.3414], ["Si", 0.4931, 0.2477, 0.3374], ["Si", 0.7534, 0.9996, 0.3396], ["Si", 0.4989, 0.7496, 0.3403], ["Si", 0.7555, 0.5019, 0.3381], ["Si", 0.125, 0.125, 0.2963], ["Si", 0.375, 0.375, 0.2963], ["Si", 0.125, 0.625, 0.2963], ["Si", 0.375, 0.875, 0.2963], ["Si", 0.625, 0.125, 0.2963], ["Si", 0.875, 0.375, 0.2963], ["Si", 0.625, 0.625, 0.2963], ["Si", 0.875, 0.875, 0.2963], ["Si", 0.0, 0.0, 0.254], ["Si", 0.25, 0.25, 0.254], ["Si", 0.0, 0.5, 0.254], ["Si", 0.25, 0.75, 0.254], ["Si", 0.5, 0.0, 0.254], ["Si", 0.75, 0.25, 0.254], ["Si", 0.5, 0.5, 0.254], ["Si", 0.75, 0.75, 0.254], ["Si", 0.125, 0.375, 0.2116], ["Si", 0.375, 0.125, 0.2116], ["Si", 0.125, 0.875, 0.2116], ["Si", 0.375, 0.625, 0.2116], ["Si", 0.625, 0.375, 0.2116], ["Si", 0.875, 0.125, 0.2116], ["Si", 0.625, 0.875, 0.2116], ["Si", 0.875, 0.625, 0.2116], ["Si", 0.0, 0.25, 0.1693], ["Si", 0.25, 0.0, 0.1693], ["Si", 0.0, 0.75, 0.1693], ["Si", 0.25, 0.5, 0.1693], ["Si", 0.5, 0.25, 0.1693], ["Si", 0.75, 0.0, 0.1693], ["Si", 0.5, 0.75, 0.1693], ["Si", 0.75, 0.5, 0.1693], ["Si", 0.125, 0.125, 0.127], ["Si", 0.375, 0.375, 0.127], ["Si", 0.125, 0.625, 0.127], ["Si", 0.375, 0.875, 0.127], ["Si", 0.625, 0.125, 0.127], ["Si", 0.875, 0.375, 0.127], ["Si", 0.625, 0.625, 0.127], ["Si", 0.875, 0.875, 0.127], ["Si", 0.0023, 0.9993, 0.0849], ["Si", 0.2505, 0.2502, 0.0826], ["Si", 0.0022, 0.4987, 0.0849], ["Si", 0.2506, 0.7501, 0.0826], ["Si", 0.4964, 0.0025, 0.0828], ["Si", 0.748, 0.2496, 0.0839], ["Si", 0.4983, 0.4981, 0.084], ["Si", 0.743, 0.7572, 0.0885], ["Si", 0.1231, 0.3767, 0.0398], ["Si", 0.3746, 0.1249, 0.0373], ["Si", 0.129, 0.8809, 0.0402], ["Si", 0.3731, 0.6204, 0.0399], ["Si", 0.6195, 0.3691, 0.0407], ["Si", 0.8733, 0.121, 0.0433], ["Si", 0.6239, 0.8732, 0.0429], ["Si", 0.8689, 0.6323, 0.0507], ["Si", 0.0101, 0.2306, 0.0011], ["Si", 0.2232, 0.0279, 0.9932], ["Si", 0.9737, 0.7682, 0.0083], ["Si", 0.2702, 0.4752, 0.9962], ["Si", 0.4822, 0.2659, 0.9926], ["Si", 0.7703, 0.9755, 0.0013], ["Si", 0.523, 0.7259, 0.001], ["Si", 0.7329, 0.5249, 0.0092], ["Ta", 0.8848, 0.857, 0.5079], ["O", 0.1907, 0.9541, 0.7069], ["Ta", 0.4072, 0.4513, 0.7884], ["O", 0.3309, 0.5448, 0.8328], ["Ta", 0.6037, 0.6691, 0.5633], ["O", 0.7, 0.3046, 0.7203], ["O", 0.895, 0.3524, 0.618], ["La", 0.8061, 0.1944, 0.6591], ["O", 0.1454, 0.9135, 0.6333], ["O", 0.463, 0.8945, 0.7001], ["O", 0.2033, 0.6397, 0.7586], ["O", 0.4832, 0.7788, 0.9564], ["O", 0.0396, 0.0954, 0.8789], ["Ta", 0.0293, 0.681, 0.9136], ["O", 0.3751, 0.1833, 0.6928], ["Ta", 0.8556, 0.3766, 0.7513], ["Ta", 0.7918, 0.8587, 0.6058], ["O", 0.6653, 0.7745, 0.7521], ["Ta", 0.4397, 0.0732, 0.8116], ["O", 0.4544, 0.3935, 0.7314], ["O", 0.0585, 0.5443, 0.5948], ["O", 0.5737, 0.4537, 0.8091], ["O", 0.4985, 0.5856, 0.5956], ["O", 0.295, 0.7777, 0.4684], ["O", 0.8757, 0.8683, 0.9866], ["O", 0.786, 0.7667, 0.4691], ["O", 0.7396, 0.9649, 0.5205], ["O", 0.1768, 0.6465, 0.8803], ["O", 0.0662, 0.2014, 0.8023], ["O", 0.6655, 0.6753, 0.8339], ["O", 0.3747, 0.3703, 0.9879], ["O", 0.5256, 0.7491, 0.5194], ["Ta", 0.438, 0.1945, 0.6295], ["O", 0.742, 0.2377, 0.5344], ["Ta", 0.5316, 0.2375, 0.7202], ["O", 0.7181, 0.4572, 0.9006], ["O", 0.4137, 0.2956, 0.8242], ["O", 0.3055, 0.7943, 0.5549], ["Ta", 0.0272, 0.4374, 0.6422], ["O", 0.5222, 0.2301, 0.514], ["La", 0.9097, 0.5235, 0.5395], ["O", 0.4599, 0.6182, 0.7682], ["O", 0.0136, 0.7592, 0.7169], ["La", 0.6243, 0.6614, 0.9047], ["O", 0.6266, 0.127, 0.4354], ["O", 0.2682, 0.0054, 0.5155], ["O", 0.6289, 0.6195, 0.4347], ["O", 0.5409, 0.0979, 0.8591], ["O", 0.3354, 0.8727, 0.8806], ["O", 0.4909, 0.0156, 0.5404], ["O", 0.8219, 0.4755, 0.9727], ["Ta", 0.6345, 0.6182, 0.7828], ["O", 0.4429, 0.4839, 0.9014], ["Ta", 0.0317, 0.8929, 0.6782], ["O", 0.1132, 0.1285, 0.9885], ["O", 0.9381, 0.2661, 0.716], ["O", 0.314, 0.7494, 0.6486], ["La", 0.3981, 0.5503, 0.6632], ["Ta", 0.0748, 0.5946, 0.7249], ["O", 0.8368, 0.2557, 0.8846], ["O", 0.2675, 0.9983, 0.9464], ["O", 0.3762, 0.0217, 0.628], ["O", 0.2273, 0.5136, 0.9491], ["Ta", 0.362, 0.1464, 0.5236], ["La", 0.2904, 0.7567, 0.8124], ["O", 0.2924, 0.2387, 0.4773], ["O", 0.6195, 0.8102, 0.5994], ["O", 0.6759, 0.5026, 0.5339], ["Ta", 0.6557, 0.0932, 0.5505], ["O", 0.967, 0.478, 0.4744], ["Ta", 0.9263, 0.1713, 0.8411], ["O", 0.5151, 0.4362, 0.4667], ["La", 0.5773, 0.3111, 0.8755], ["La", 0.1168, 0.7621, 0.5811], ["O", 0.9506, 0.278, 0.9578], ["Ta", 0.8694, 0.3959, 0.9221], ["Ta", 0.2764, 0.4982, 0.8906], ["O", 0.581, 0.6585, 0.6794], ["O", 0.9386, 0.5119, 0.6855], ["O", 0.5876, 0.1627, 0.6696], ["O", 0.8336, 0.038, 0.8342], ["O", 0.1239, 0.3028, 0.6577], ["O", 0.7447, 0.3262, 0.4586], ["O", 0.4646, 0.9613, 0.4629], ["O", 0.7897, 0.7019, 0.5681], ["O", 0.4379, 0.912, 0.8008], ["O", 0.8413, 0.2936, 0.8012], ["Ta", 0.3854, 0.8631, 0.5102], ["O", 0.1227, 0.1187, 0.4387], ["O", 0.294, 0.1304, 0.7787], ["Ta", 0.1903, 0.9638, 0.8818], ["O", 0.927, 0.9014, 0.5655], ["O", 0.7583, 0.5272, 0.7571], ["O", 0.4182, 0.3597, 0.637], ["O", 0.9916, 0.4984, 0.9032], ["O", 0.9917, 0.7213, 0.5189], ["O", 0.7179, 0.025, 0.9578], ["O", 0.243, 0.3684, 0.7776], ["Ta", 0.2261, 0.2463, 0.8204], ["O", 0.9527, 0.0382, 0.685], ["O", 0.7366, 0.8856, 0.6662], ["O", 0.0002, 0.4767, 0.7619], ["O", 0.2069, 0.3515, 0.8707], ["O", 0.9355, 0.8005, 0.6372], ["O", 0.6331, 0.6227, 0.9874], ["O", 0.5757, 0.1907, 0.5942], ["O", 0.97, 0.956, 0.4699], ["O", 0.1289, 0.6255, 0.439], ["O", 0.2902, 0.1054, 0.856], ["La", 0.8412, 0.9365, 0.9015], ["O", 0.5243, 0.2191, 0.9469], ["Ta", 0.6142, 0.8096, 0.6982], ["Ta", 0.6355, 0.3585, 0.5025], ["Ta", 0.3155, 0.909, 0.6656], ["O", 0.1409, 0.8967, 0.8326], ["O", 0.8686, 0.7152, 0.9001], ["O", 0.7519, 0.0332, 0.5991], ["O", 0.33, 0.206, 0.5756], ["La", 0.1553, 0.1919, 0.7172], ["O", 0.0316, 0.6781, 0.972], ["La", 0.4987, 0.9831, 0.925], ["O", 0.1713, 0.5398, 0.6797], ["O", 0.6502, 0.8636, 0.8967], ["O", 0.0672, 0.8544, 0.9116], ["O", 0.5446, 0.136, 0.7667]]}, "structure_after_r2scan": {"lattice_angstrom": [[10.88, 0.0, 0.0], [0.0, 10.88, 0.0], [0.0, 0.0, 32.128]], "sites_fractional": [["Si", 0.0272, 0.0111, 0.4234], ["Si", 0.235, 0.216, 0.4275], ["Si", 0.0254, 0.5219, 0.4309], ["Si", 0.2371, 0.7242, 0.4235], ["Si", 0.5181, 0.0266, 0.4228], ["Si", 0.7265, 0.2309, 0.4152], ["Si", 0.5331, 0.5029, 0.4219], ["Si", 0.7306, 0.7185, 0.4235], ["Si", 0.1285, 0.373, 0.3885], ["Si", 0.3749, 0.1248, 0.3803], ["Si", 0.131, 0.8687, 0.3815], ["Si", 0.3788, 0.6134, 0.3839], ["Si", 0.6264, 0.3725, 0.3738], ["Si", 0.8811, 0.119, 0.3825], ["Si", 0.624, 0.8714, 0.3849], ["Si", 0.8823, 0.6197, 0.3838], ["Si", 0.0032, 0.2525, 0.3411], ["Si", 0.2507, 0.9981, 0.3385], ["Si", 0.9989, 0.7491, 0.3394], ["Si", 0.2492, 0.4941, 0.3408], ["Si", 0.4944, 0.2484, 0.3364], ["Si", 0.7494, 0.9961, 0.3402], ["Si", 0.4985, 0.748, 0.3406], ["Si", 0.757, 0.5032, 0.3376], ["Si", 0.125, 0.125, 0.2963], ["Si", 0.375, 0.375, 0.2963], ["Si", 0.125, 0.625, 0.2963], ["Si", 0.375, 0.875, 0.2963], ["Si", 0.625, 0.125, 0.2963], ["Si", 0.875, 0.375, 0.2963], ["Si", 0.625, 0.625, 0.2963], ["Si", 0.875, 0.875, 0.2963], ["Si", 0.0, 0.0, 0.254], ["Si", 0.25, 0.25, 0.254], ["Si", 0.0, 0.5, 0.254], ["Si", 0.25, 0.75, 0.254], ["Si", 0.5, 0.0, 0.254], ["Si", 0.75, 0.25, 0.254], ["Si", 0.5, 0.5, 0.254], ["Si", 0.75, 0.75, 0.254], ["Si", 0.125, 0.375, 0.2116], ["Si", 0.375, 0.125, 0.2116], ["Si", 0.125, 0.875, 0.2116], ["Si", 0.375, 0.625, 0.2116], ["Si", 0.625, 0.375, 0.2116], ["Si", 0.875, 0.125, 0.2116], ["Si", 0.625, 0.875, 0.2116], ["Si", 0.875, 0.625, 0.2116], ["Si", 0.0, 0.25, 0.1693], ["Si", 0.25, 0.0, 0.1693], ["Si", 0.0, 0.75, 0.1693], ["Si", 0.25, 0.5, 0.1693], ["Si", 0.5, 0.25, 0.1693], ["Si", 0.75, 0.0, 0.1693], ["Si", 0.5, 0.75, 0.1693], ["Si", 0.75, 0.5, 0.1693], ["Si", 0.125, 0.125, 0.127], ["Si", 0.375, 0.375, 0.127], ["Si", 0.125, 0.625, 0.127], ["Si", 0.375, 0.875, 0.127], ["Si", 0.625, 0.125, 0.127], ["Si", 0.875, 0.375, 0.127], ["Si", 0.625, 0.625, 0.127], ["Si", 0.875, 0.875, 0.127], ["Si", 0.9994, 0.003, 0.0843], ["Si", 0.2481, 0.2518, 0.0824], ["Si", 0.0009, 0.5005, 0.0846], ["Si", 0.2492, 0.7525, 0.0822], ["Si", 0.4949, 0.0038, 0.0828], ["Si", 0.7467, 0.2516, 0.0835], ["Si", 0.4974, 0.4998, 0.0833], ["Si", 0.7438, 0.7571, 0.0881], ["Si", 0.1205, 0.3787, 0.0388], ["Si", 0.3714, 0.1261, 0.037], ["Si", 0.1272, 0.8854, 0.0397], ["Si", 0.3725, 0.6244, 0.0389], ["Si", 0.6203, 0.3722, 0.0395], ["Si", 0.8707, 0.1255, 0.0415], ["Si", 0.6234, 0.8758, 0.0431], ["Si", 0.8701, 0.6342, 0.0489], ["Si", 0.0073, 0.2348, 0.9986], ["Si", 0.2194, 0.0324, 0.9922], ["Si", 0.9701, 0.7772, 0.0073], ["Si", 0.2691, 0.478, 0.996], ["Si", 0.4784, 0.2687, 0.9933], ["Si", 0.7653, 0.9799, 0.0003], ["Si", 0.5244, 0.7305, 0.0007], ["Si", 0.7339, 0.5279, 0.0072], ["Ta", 0.8908, 0.8501, 0.505], ["O", 0.1722, 0.9701, 0.7044], ["Ta", 0.389, 0.4504, 0.7881], ["O", 0.3188, 0.5531, 0.8314], ["Ta", 0.6, 0.6557, 0.5586], ["O", 0.693, 0.3225, 0.7067], ["O", 0.9044, 0.3635, 0.6119], ["La", 0.7878, 0.2006, 0.6477], ["O", 0.1292, 0.9336, 0.6311], ["O", 0.4397, 0.8901, 0.6983], ["O", 0.1765, 0.6695, 0.7631], ["O", 0.4898, 0.788, 0.9559], ["O", 0.083, 0.1416, 0.8606], ["Ta", 0.0211, 0.7045, 0.9106], ["O", 0.3675, 0.1766, 0.6892], ["Ta", 0.8512, 0.3956, 0.7366], ["Ta", 0.7823, 0.8424, 0.6045], ["O", 0.6423, 0.7646, 0.7481], ["Ta", 0.4516, 0.0957, 0.8087], ["O", 0.4281, 0.3961, 0.7299], ["O", 0.0587, 0.5549, 0.6006], ["O", 0.561, 0.4518, 0.807], ["O", 0.4864, 0.5729, 0.5881], ["O", 0.3065, 0.7859, 0.4636], ["O", 0.87, 0.8737, 0.9854], ["O", 0.787, 0.7572, 0.4691], ["O", 0.7448, 0.9656, 0.5142], ["O", 0.1715, 0.6651, 0.8805], ["O", 0.0672, 0.2159, 0.7887], ["O", 0.651, 0.6764, 0.8323], ["O", 0.3737, 0.3745, 0.9859], ["O", 0.5259, 0.7417, 0.5145], ["Ta", 0.448, 0.1867, 0.6247], ["O", 0.7524, 0.2308, 0.5332], ["Ta", 0.5241, 0.2547, 0.7111], ["O", 0.7171, 0.455, 0.898], ["O", 0.4004, 0.2995, 0.8251], ["O", 0.3, 0.7775, 0.5505], ["Ta", 0.0192, 0.4451, 0.6466], ["O", 0.5385, 0.21, 0.5108], ["La", 0.9171, 0.5128, 0.5422], ["O", 0.4449, 0.6191, 0.768], ["O", 0.9889, 0.7826, 0.7176], ["La", 0.6266, 0.6694, 0.9043], ["O", 0.6276, 0.1288, 0.4327], ["O", 0.2684, 0.0002, 0.5198], ["O", 0.6294, 0.6124, 0.4346], ["O", 0.5559, 0.1187, 0.8563], ["O", 0.3329, 0.8737, 0.8793], ["O", 0.496, 0.0024, 0.5413], ["O", 0.8206, 0.4848, 0.9689], ["Ta", 0.6192, 0.6122, 0.7821], ["O", 0.435, 0.5078, 0.9004], ["Ta", 0.0133, 0.9106, 0.6772], ["O", 0.1103, 0.1335, 0.9848], ["O", 0.9431, 0.2998, 0.6964], ["O", 0.2896, 0.7598, 0.6437], ["La", 0.366, 0.5412, 0.6525], ["Ta", 0.0553, 0.6209, 0.7279], ["O", 0.869, 0.2793, 0.8738], ["O", 0.2653, 0.0015, 0.9452], ["O", 0.3739, 0.0213, 0.6248], ["O", 0.2225, 0.5181, 0.9492], ["Ta", 0.3701, 0.1365, 0.5183], ["La", 0.3038, 0.7699, 0.8106], ["O", 0.2975, 0.2336, 0.4745], ["O", 0.6095, 0.7978, 0.5931], ["O", 0.6822, 0.4932, 0.5314], ["Ta", 0.6594, 0.0835, 0.5459], ["O", 0.9721, 0.4774, 0.4752], ["Ta", 0.9276, 0.1937, 0.8265], ["O", 0.5206, 0.4222, 0.4654], ["La", 0.5544, 0.3254, 0.879], ["La", 0.11, 0.7696, 0.5834], ["O", 0.947, 0.2831, 0.9549], ["Ta", 0.8739, 0.4062, 0.9185], ["Ta", 0.2664, 0.5147, 0.8901], ["O", 0.5364, 0.647, 0.6766], ["O", 0.9173, 0.5302, 0.6866], ["O", 0.5835, 0.1412, 0.6683], ["O", 0.8542, 0.0468, 0.8294], ["O", 0.1576, 0.3459, 0.6568], ["O", 0.7546, 0.3219, 0.4561], ["O", 0.447, 0.9985, 0.4663], ["O", 0.7864, 0.6835, 0.5703], ["O", 0.451, 0.9332, 0.7997], ["O", 0.8394, 0.2877, 0.783], ["Ta", 0.3854, 0.8567, 0.5105], ["O", 0.1259, 0.1157, 0.4373], ["O", 0.2903, 0.1334, 0.782], ["Ta", 0.1952, 0.9733, 0.8783], ["O", 0.9157, 0.8912, 0.5633], ["O", 0.7443, 0.53, 0.7531], ["O", 0.4621, 0.3471, 0.6469], ["O", 0.9875, 0.5211, 0.9017], ["O", 0.9943, 0.7158, 0.5191], ["O", 0.7109, 0.0277, 0.9562], ["O", 0.2311, 0.3695, 0.7802], ["Ta", 0.213, 0.235, 0.826], ["O", 0.9149, 0.0438, 0.679], ["O", 0.7144, 0.8548, 0.6624], ["O", 0.9881, 0.4868, 0.7602], ["O", 0.2065, 0.3638, 0.8707], ["O", 0.9313, 0.8028, 0.6364], ["O", 0.633, 0.6264, 0.9862], ["O", 0.5921, 0.1913, 0.593], ["O", 0.9791, 0.9478, 0.4676], ["O", 0.1307, 0.6291, 0.4395], ["O", 0.3127, 0.1081, 0.8588], ["La", 0.8236, 0.9526, 0.8961], ["O", 0.5172, 0.2212, 0.947], ["Ta", 0.5854, 0.7953, 0.6951], ["Ta", 0.6467, 0.347, 0.5006], ["Ta", 0.2966, 0.9189, 0.663], ["O", 0.1509, 0.9107, 0.8283], ["O", 0.8576, 0.7343, 0.8975], ["O", 0.7419, 0.0155, 0.5956], ["O", 0.3528, 0.2111, 0.571], ["La", 0.1755, 0.2239, 0.7196], ["O", 0.0305, 0.6984, 0.9682], ["La", 0.4912, 0.9913, 0.923], ["O", 0.1525, 0.5697, 0.6836], ["O", 0.639, 0.873, 0.8919], ["O", 0.0539, 0.8809, 0.9055], ["O", 0.5389, 0.167, 0.7612]]}, "definitions": "The barrier for holes is the channel's valence edge less the insulator's, and that for electrons is the insulator's conduction edge less the channel's. By our own rule, the glass's valence edge passes over one filled level for every 20 anions, which in oxides usually puts it 0.2 to 0.7 eV under the highest, and with nitrogen can put it further. Its conduction edge passes over up to as many empty levels that are spread over fewer than ten atoms.", "run_times": ["r²SCAN and HSE06 on the channel's crystal in our DFT code (8 atoms): 26 s on 16 vCPUs (Intel Xeon).", "melt, quench and vibrations of the glass with PET-MAD, 6 runs (96 atoms): 793 to 2,011 s each on 4 vCPUs (AMD EPYC, Intel Xeon).", "r²SCAN relaxation of the glass in our DFT code, 6 runs (96 atoms): 142 to 574 s each on 16 vCPUs (AMD EPYC, Intel Xeon).", "levels of the glass in our DFT code, once with HSE06 and twice with dielectric-dependent PBE0, 6 runs (96 atoms): 222 to 411 s each on 16 vCPUs (AMD EPYC, Intel Xeon).", "melt and quench of the insulator on the channel with PET-MAD, 10 runs (213 atoms): 1,100 to 1,289 s each on 16 vCPUs (AMD EPYC).", "r²SCAN relaxation of the stack in our DFT code, 10 runs (213 atoms): 117 to 407 s each on 16 vCPUs (AMD EPYC, Intel Xeon)."]}